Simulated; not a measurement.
{"formula": "OsP2", "space_group": "Pnnm", "property": "relaxed structure and ground state", "method": {"name": "r²SCAN+D3", "program": "dft", "in_general": "The crystal is relaxed with density functional theory in a plane-wave PAW code, using r²SCAN+D3, with spin. That is r²SCAN, a meta-GGA functional, with the D3(BJ) correction for dispersion forces. DFT starts from a learned potential's guess (PET-MAD or PET-OMat) where that lies near the starting structure, and from the starting structure too where the guess goes far. A few collinear magnetic orders are tried wherever a moment survives, and the relaxation keeps the starting symmetry unless such an order lowers it. All this is at 0 K, for perfectly ordered crystals, without zero-point energy, spin–orbit coupling or a Hubbard U. D3 adds an attraction between pairs of atoms, whose strength goes by their elements and their numbers of neighbours. It is used with Becke–Johnson damping and without its three-body term. D4 has one, but its pair terms differ too, since they depend on charges and have other fitted numbers. In the binding between layers, chains or molecules, that difference outweighed the triples in about half of 38 crystals that we compared. For some elements the pairs' strength can change abruptly with the number of neighbours, which put steps of up to 75 meV per atom in the energies of their measured crystals as we scaled the cells. Such steps turned up with Cr, Mn, Fe, Co, Ni, Ge, Mo, Tc, Ru, Pd, In, Sn, W, Re, Tl and Pb, though seldom with some of them."}, "values": {"volume_Å3_per_atom": 14.6, "density_g_per_cm3": 9.56, "formation_energy_eV_per_atom": -0.643, "band_gap_eV": 0.92, "least_direct_gap_eV": 1.23, "magnetic_order": "none"}, "structure": {"cell": {"a": 5.085, "b": 5.889, "c": 2.926}, "sites": [["Os", "2a", 0, 0, 0], ["P", "4g", 0.1628, 0.3728, 0]], "relaxed_in": "r²SCAN+D3", "starting_structure": "a measured one from the Crystallography Open Database", "before_relaxation": {"space_group": "Pnnm", "cell": {"a": 5.101, "b": 5.902, "c": 2.918}, "sites": [["Os", "2a", 0, 0, 0], ["P", "4g", 0.1634, 0.3723, 0]]}}, "measured": ["Measured at an unlisted temperature: a = 5.101 Å, b = 5.902 Å and c = 2.918 Å (Acta Chemica Scandinavica A 31, 253, 1977; COD 9009916). The relaxed volume is 0.3% smaller. In the measured cell, the relaxed fractional coordinates put every atom within 0.01 Å of its measured place."], "notes_on_the_results": {"notes": ["Relaxed OsP₂: space group Pnnm, 6 atoms in the primitive cell, 14.60 Å³ per atom, 9.56 g/cm³", "Neighbours: Os has 6 P (2 at 2.35 and 4 at 2.38 Å) and 2 Os at 2.93 Å [OsP₆ octahedron, angles 76 to 104°]. P has 1 P at 2.23 Å and 3 Os (1 at 2.35 and 2 at 2.38 Å).", "Formation energy: −0.643 eV per atom, from hcp Os (space group P6_3/mmc) and black P (space group Cmce; measured enthalpies start from red P or else from white P, which lies higher).", "Magnetism: no moments survive from a start with parallel spins.", "Band gap (r²SCAN+D3): 0.92 eV, indirect, from a point near k = (0, 0.37, 0.19) to a point near k = (0, 0, 0.15). The least direct gap is 1.23 eV, at a point near k = (0, 0, 0.05). Here k is in the reciprocal axes of the conventional cell."]}, "run_times": {"this_calculation": ["The learned potential PET-MAD, first guess at the structure, which DFT may not use (6 atoms): 11 s on 4 vCPUs (AMD EPYC).", "r²SCAN+D3 single point, 2 runs (6 atoms): 8 s (108 k-points, spin-polarised) and 8 s (450 k-points) on 4 vCPUs (Intel Xeon).", "r²SCAN+D3 relaxation (6 atoms, 216 k-points, 6 steps): 11 s on 4 vCPUs (Intel Xeon).", "r²SCAN+D3 single point with band energies, 3 runs (6 atoms, 270 k-points): from 7 s (bands at 32 k-points) to 11 s (bands at 256 k-points) on 4 vCPUs (Intel Xeon), summing to 26 s.", "s-dftd3, D3 dispersion energies at several volumes (6 atoms): 2 s on 4 vCPUs (AMD EPYC).", "Together these used 4.4 vCPU-minutes."]}}